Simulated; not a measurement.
{"formula": "AuI", "space_group": "P4_2/ncm", "property": "relaxed structure and ground state", "method": {"name": "revPBE", "program": "dft", "in_general": "The crystal is relaxed with density functional theory in a plane-wave PAW code, using revPBE, a GGA functional, with spin. DFT starts from a learned potential's guess (PET-MAD or PET-OMat) where that lies near the starting structure, and from the starting structure too where the guess goes far. A few collinear magnetic orders are tried wherever a moment survives, and the relaxation keeps the starting symmetry unless such an order lowers it. All this is at 0 K, for perfectly ordered crystals, without zero-point energy, spin–orbit coupling, a Hubbard U or long-range dispersion forces.", "caveats": ["Spin–orbit coupling, which is left out, may narrow this gap. In our tests on 207 iodides, pooled over methods from PBE and r²SCAN to hybrids and G₀W₀, it took 0.2 eV off the gap in the median, and up to 0.5."]}, "caution": "Some of these results are doubtful; see the notes after them.", "values": {"volume_Å3_per_atom": 63.58, "density_g_per_cm3": 4.23, "formation_energy_eV_per_atom": -0.152, "band_gap_eV": 2.84, "least_direct_gap_eV": 2.84, "magnetic_order": "none"}, "structure": {"origin_choice": 2, "cell": {"a": 5.615, "c": 16.131}, "sites": [["Au", "4c", 0, 0, 0.5], ["I", "4e", 0.25, 0.25, 0.1045]], "relaxed_in": "revPBE", "starting_structure": "a measured one from the Crystallography Open Database", "before_relaxation": {"space_group": "P4_2/ncm", "origin_choice": 2, "cell": {"a": 4.35, "c": 13.73}, "sites": [["Au", "4c", 0, 0, 0.5], ["I", "4e", 0.25, 0.25, 0.153]]}}, "measured": ["Measured at an unlisted temperature: a = 4.350 Å and c = 13.730 Å (Wyckoff, Crystal Structures, volume 1, 1963; COD 9008986). The relaxed volume is 95.8% larger. In the measured cell, the relaxed fractional coordinates put the farthest atom 0.67 Å from its measured place. One Au atom's 4 nearest Au in the measured crystal lie at a mean of 3.08 Å, and in the relaxed one the same atoms lie at a mean of 3.97 Å. Either the calculation or the measurement may be at fault, since published coordinates are often much less sure than the cell."], "notes_on_the_results": {"notes": ["Relaxed AuI: space group P4_2/ncm, 8 atoms in the primitive cell, 63.58 Å³ per atom, 4.23 g/cm³", "Neighbours: Au has 2 I at 2.60 Å (180° apart). I has 2 Au at 2.60 Å (99° apart). The shortest Au–Au distance is 3.97 Å.", "The strongest bonds, judged by their lengths, form chains, and the shortest contact between those is Au–Au at 3.97 Å.", "DFT ends in this structure from a learned potential's guess, which lay near the starting structure.", "Formation energy: −0.152 eV per atom, from fcc Au (space group Fm-3m) and solid I₂ (space group Cmce).", "Magnetism: no moments survive from a start with parallel spins.", "Band gap (revPBE): 2.84 eV, direct, at Γ. Spin–orbit coupling, which is left out, may narrow this gap. In our tests on 207 iodides, pooled over methods from PBE and r²SCAN to hybrids and G₀W₀, it took 0.2 eV off the gap in the median, and up to 0.5."], "on_the_method": {"caveats": ["Its layers, chains or molecules are all but unbound in this functional, so its volume probably depends on where the relaxation stopped."]}}, "run_times": {"this_calculation": ["revPBE single point (8 atoms, 32 k-points, spin-polarised): 12 s on 4 vCPUs (AMD EPYC).", "revPBE relaxation, 3 runs (8 atoms): from 8 s (16 k-points, 2 steps) to 26 s (32 k-points, 14 steps) on 4 vCPUs (AMD EPYC), summing to 46 s.", "revPBE single point with band energies, 2 runs (8 atoms, 16 k-points): 6 s (bands at 3 k-points) and 10 s (bands at 24 k-points) on 4 vCPUs (AMD EPYC).", "Together these used 4.9 vCPU-minutes."]}}